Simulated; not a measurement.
{"formula": "K4Y3NpS8", "space_group": "R-3m", "property": "Bader charges", "method": {"name": "r²SCAN+rVV10, with Bader's analysis of the density", "program": "our DFT code", "known_error": "In our tests on over 100 crystals, our DFT code's and VASP's mean charges of an element differed by 0.01 e in the median, and by about 0.3 e at most, in perchlorates, where our DFT code's match a calculation with all the electrons."}, "notes": ["A Bader charge is not an oxidation state: in a salt it's usually smaller, and in an alloy it also counts how the atoms share the space.", "Our own script averages the atoms' charges, and gives any maximum of the density on a bond between two like atoms of a non-metal or metalloid to those atoms.", "The values leave out spin–orbit coupling.", "The remaining notes are on the crystal's structure and ground state.", "A partly filled 5f shell has several states in r²SCAN, and a calculation can end in one that is up to 0.1 eV per atom above the lowest, with another gap and another ranking of the magnetic orders.", "The ground state's moments on neptunium are the spins alone, without the orbital moments that spin–orbit coupling brings. The real moments on neptunium, and their order, may be quite different, or they may vanish.", "r²SCAN puts the filled 5f levels of neptunium too high and the empty ones too low, so the real gap may be much wider than r²SCAN's.", "With spin–orbit coupling a gap in r²SCAN+rVV10 is usually too narrow, so it needn't be nearer the real one than the gap without.", "r²SCAN+rVV10 can choose the wrong magnetic order, or give one to a crystal that really has none."], "caution": "The crystal's structure or ground state is in some doubt; see the notes after the results.", "values": {"mean_charges_e": {"K": 0.8, "Y": 2.03, "Np": 1.89, "S": -1.4}, "mean_basin_volumes_Å3": {"K": 20.7, "Y": 14.6, "Np": 20.9, "S": 33.3}}, "structure": {"cell": {"a": 8.116, "c": 21.784}, "sites": [["K", "3a", 0, 0, 0], ["K", "9e", 0.5, 0, 0], ["Y", "9d", 0.5, 0, 0.5], ["Np", "3b", 0, 0, 0.5], ["S", "6c", 0, 0, 0.2347], ["S", "18h", 0.1638, 0.8362, 0.0982]], "relaxed_in": "r²SCAN+rVV10", "starting_structure": "a calculated one from the Alexandria database"}, "ground_state": {"method": "r²SCAN+rVV10", "program": "our DFT code", "energy_above_hull_meV_per_atom": 2, "magnetic_order": "ferromagnetic", "kind_of_order_is_decided_in_this_method": false}, "notes_on_the_results": {"notes": ["The remaining notes are on the crystal's structure and ground state.", "The magnetic order is undecided, since the lowest states are too close to rank with confidence.", "The gap depends on the order: in r²SCAN+rVV10 and on the same k-points, another state, with opposed spins and no net moment, has a gap that is 0.09 eV wider."]}, "run_times": {"this_property": ["Our DFT code, r²SCAN+rVV10 single point with Bader charges (16 atoms, 256 k-points, spin-polarised): 1.9 min on 16 vCPUs (Intel Xeon)."]}}